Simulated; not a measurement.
{"formula": "Rb2BaMgBi2", "space_group": "Pmc2_1", "property": "electric field gradients and quadrupole couplings", "method": {"name": "r²SCAN+rVV10", "program": "dft", "known_error": "In our tests on 74 crystals, 83 quadrupole couplings of various elements lay typically 10% from the measured ones, and within 25% four times in five, though small ones can be far off."}, "notes": ["The gradients are for atoms at rest. Vzz is the tensor's principal value of largest size. A coupling is the size of eQVzz/h, for the isotope's tabulated quadrupole moment Q (Stone, IAEA, INDC(NDS)-0833, 2021, and for Bi arXiv:2503.19488). A site's number counts its element's sites in the structure's order. The gradients are calculated with harder PAW data than usual, which can change the gradients at elements other than Bi by about a tenth.", "Spin–orbit coupling is left out, which can move the gradients at and beside Bi. In our tests it moved some heavy elements' by next to nothing, and Bi's in Bi₂Se₃ by over half.", "The remaining notes are on the crystal's structure and ground state.", "Without spin–orbit coupling, the gap in r²SCAN+rVV10 of a compound of Pb, Bi or Po can be far wider than the real one, as it is in PbTe and Bi₂Te₃.", "With spin–orbit coupling a gap in r²SCAN+rVV10 is usually too narrow, so it needn't be nearer the real one than the gap without."], "caution": "Some of these results are doubtful; see the notes after them.", "structure": {"cell": {"a": 5.244, "b": 10.307, "c": 8.667}, "sites": [["Rb", "2a", 0, 0.1582, 0], ["Rb", "2b", 0.5, 0.0756, 0.3126], ["Ba", "2a", 0, 0.4528, 0.3279], ["Mg", "2b", 0.5, 0.3277, 0.6764], ["Bi", "2a", 0, 0.1928, 0.5926], ["Bi", "2b", 0.5, 0.3938, 0.0384]], "relaxed_in": "r²SCAN+rVV10", "starting_structure": "a calculated one from the Alexandria database"}, "values": {"sites": {"Rb1": {"Vzz_1e21_V_per_m2": -4.36, "asymmetry": 0.44, "isotope": "87Rb", "quadrupole_coupling_size_MHz": 14.1, "highest_NQR_line_MHz": 7.25}, "Rb2": {"Vzz_1e21_V_per_m2": 4.16, "asymmetry": 0.51, "isotope": "87Rb", "quadrupole_coupling_size_MHz": 13.4, "highest_NQR_line_MHz": 7.0}, "Ba": {"Vzz_1e21_V_per_m2": 5.39, "asymmetry": 0.01, "isotope": "137Ba", "quadrupole_coupling_size_MHz": 30.8, "highest_NQR_line_MHz": 15.4}, "Mg": {"Vzz_1e21_V_per_m2": -0.69, "asymmetry": 0.57, "isotope": "25Mg", "quadrupole_coupling_size_MHz": 3.31, "highest_NQR_line_MHz": 0.939}, "Bi1": {"Vzz_1e21_V_per_m2": -29.3, "asymmetry": 0.9, "Vzz_axis": "at 87° to its shortest bond (to Mg)", "isotope": "209Bi", "quadrupole_coupling_size_MHz": 299, "highest_NQR_line_MHz": 46.3}, "Bi2": {"Vzz_1e21_V_per_m2": -37.7, "asymmetry": 0.79, "Vzz_axis": "along a", "isotope": "209Bi", "quadrupole_coupling_size_MHz": 385, "highest_NQR_line_MHz": 60.7}}}, "ground_state": {"method": "r²SCAN+rVV10", "program": "dft", "energy_above_hull_meV_per_atom": 22, "magnetic_order": "none"}, "notes_on_the_results": {"notes": ["By Löwdin's projections, Bi1's p orbital along the axis of Vzz holds 1.58 electrons, and the two across it 1.51 each on average; Bi2's p orbital along the axis of Vzz holds 1.47 electrons, and the two across it 1.45 each on average. These counts move charge from anions to cations, so they compare only between sites with like neighbours, and to about 0.03 electron. In our tests an imbalance of under 0.2 electron followed the gradient poorly.", "Where the asymmetry is near 1, Vzz's sign and axis say little."]}, "run_times": {"this_property": ["r²SCAN+rVV10 single point with electric field gradients (12 atoms, 90 k-points, 800 eV cutoff): 4.0 min on 4 vCPUs (Intel Xeon).", "r²SCAN+rVV10 single point (12 atoms, 90 k-points): 74 s on 4 vCPUs (Intel Xeon).", "Together these used 21 vCPU-minutes."]}}